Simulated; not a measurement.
{"formula": "MgFeTiO4", "space_group": "P4_1", "property": "refractive index and optical absorption", "method": {"name": "r²SCAN+U by independent particles, moved to HSE06's gap, without excitons, local fields, phonons or spin–orbit coupling", "program": "dft", "known_error": "We have no test on magnets, and in our tests on 54 other crystals with direct gaps over 1.2 eV, it missed the refractive index measured below the gap by 3% on average."}, "notes": ["In a magnet one shift for all transitions is crude, and those within an ion's own shell, which colour many such crystals, are missing.", "The onsets share the error of HSE06's gap. In our tests on 44 magnetic insulators of 3d metals, HSE06 missed the measured gap, mostly an edge of absorption, by 0.7 eV on average, and was usually too wide.", "The remaining notes are on the crystal's structure and ground state.", "In our tests on oxides, the gap in r²SCAN with a U missed measured ones by 0.5 eV on average, and was about as often too wide as too narrow.", "r²SCAN+U can choose the wrong magnetic order, or give one to a crystal that really has none.", "With a U, an order of the d orbitals can distort a crystal far more than it really does."], "caution": "The crystal's structure or ground state is in some doubt; see the notes after the results.", "structure": {"cell": {"a": 5.973, "c": 8.502}, "sites": [["Mg", "4a", 0.0002, 0.2517, 0], ["Fe", "4a", 0.2534, 0.5004, 0.7482], ["Ti", "4a", 0.2429, 0.7524, 0.1243], ["O", "4a", 0.0004, 0.2419, 0.2458], ["O", "4a", 0.009, 0.2505, 0.7529], ["O", "4a", 0.2404, 0.4952, 0.4958], ["O", "4a", 0.2507, 0.4955, 0.0035]], "relaxed_in": "r²SCAN+U (U = 2.5 eV on Fe and 1.4 eV on Ti)", "starting_structure": "a calculated one from the Open Quantum Materials Database"}, "values": {"refractive_index_at_long_wavelengths": 2.07, "electronic_permittivity": 4.3, "refractive_index_at_589_nm": 2.15, "birefringence_at_long_wavelengths": 0.001, "birefringence_at_589_nm": 0.003, "abbe_number": 17, "onset_of_direct_absorption_at_1_per_μm_eV": 2.98, "onset_above_band_gap_eV": 0.34, "onset_of_direct_absorption_at_10_per_μm_eV": 4.13, "direct_absorption_at_589_nm_per_μm": 0, "efficiency_of_an_ideal_solar_cell_0.5_μm_thick_by_direct_absorption_percent": 4.4}, "ground_state": {"method": "r²SCAN+U", "program": "dft", "energy_above_hull_meV_per_atom": 14, "magnetic_order": "ferromagnetic", "kind_of_order_is_decided_in_this_method": false}, "notes_on_the_results": {"notes": ["Every transition is moved up by 0.40 eV, which makes the least direct gap 2.76 eV, as in HSE06. The band gap in HSE06 is 2.64 eV, and without phonons nothing is absorbed between the two.", "The transition across r²SCAN+U's least direct gap, at Γ, is forbidden or nearly so: its Kane energy 2|p|²/m is under 0.01 eV. The first transition at that point whose mean Kane energy is 1 eV or more lies 3.00 eV higher.", "The polarisations' onsets lie close together: their spread, from where one reaches 1 per μm to where all do, is 0.03 eV.", "Up to 10 eV, the mean ε₂, smoothed by 0.1 eV, has peaks of 2.4 at 4.6 eV, 5.3 at 6.2 eV and 5.7 at 8.2 eV.", "Sunlight (AM1.5G) offers 4.6 mA/cm² above the band gap of 2.64 eV, of which a film 500 nm thick on a mirror, with no reflection at its front, absorbs 2.1 by direct transitions. With only the radiative loss of a perfect absorber with that gap, a film's efficiency would be 4.4%.", "The remaining notes are on the crystal's structure and ground state.", "The crystal's structure is within 0.1 Å of space group P4_122.", "The crystal's relaxation began in space group P4_122 with 28 atoms in the primitive cell, and didn't keep that symmetry.", "The lowest calculated mixture of competing phases rests on the fitted energy of Fe, with which that metal's compounds are usually off by 0.1 eV for each of its atoms, and seldom by over 0.3. Alloys and other metal-rich compounds of Fe are left out in r²SCAN+U, and one of them might lower the mixture.", "The magnetic order is undecided, since the lowest states are too close to rank with confidence.", "The gap depends on the order: in r²SCAN+U and on the same k-points, another state, with opposed spins and no net moment, has a gap that is 0.21 eV wider."]}, "run_times": {"this_property": ["HSE06 single point with band energies, 2 runs (28 atoms, 32 k-points, bands at 3 k-points, spin-polarised): 1.8 to 2.3 min each on 16 vCPUs (AMD EPYC).", "PBEsol+U single point, 2 runs (28 atoms, 8 k-points, spin-polarised): 7 to 12 s each on 4 vCPUs (AMD EPYC).", "PBEsol+U search for the lowest filling of the orbitals (28 atoms, 8 k-points, spin-polarised, light settings): 56 s on 4 vCPUs (AMD EPYC).", "r²SCAN+U single point with independent-particle optics (28 atoms, 192 k-points, 48-point k-mesh for the optics, 244 bands, k·p interpolation between the k-points, spin-polarised): 94 s on 16 vCPUs (AMD EPYC).", "r²SCAN+U single point with independent-particle optics (28 atoms, 192 k-points, 1 k-point for the optics, 78 empty bands, spin-polarised): 2.6 min on 16 vCPUs (AMD EPYC).", "Together these used 2.3 vCPU-hours."]}}